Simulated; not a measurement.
{"formula": "NaMgHSe", "space_group": "R-3m", "property": "relaxed structure and formation energy", "method": {"name": "r²SCAN", "program": "dft", "known_error": "On compounds other than oxides and halides in our tests, it missed measured formation enthalpies by 0.06 eV per atom and volumes by 1.6% on average. Its competing phases and elements may have used any of our builds. Put on one zero, their energies agreed within 0.13 meV per atom in nine of ten, but about one magnetic run in fifty ended in another state."}, "notes": ["A learned potential took the relaxation's first steps, and DFT finished it. No distortion of lower symmetry was looked for, except any that an order of spins or orbitals brings, so the crystal may be unstable against one.", "The hull is built from a list of measured and predicted phases of these elements, in the same method. Most of those were relaxed by a learned potential and then loosely by DFT, which in a few left the potential's cell as it was.", "The formation energy leaves out zero-point energy, which matters with so much hydrogen.", "A label such as Na1 counts that element's sites, in the structure's order.", "The formation energy is relative to bcc Na, hcp Mg, H₂ molecules and trigonal Se.", "Our list of phases has no other structure of this formula, so none was compared.", "The gap in r²SCAN is typically 20 to 30% too narrow, by our tests."], "values": {"formation_energy_eV_per_atom": -0.929, "energy_above_hull_meV_per_atom": 29, "cohesive_energy_eV_per_atom": 2.84, "band_gap_eV": 3.6, "gap_is_direct": false, "least_direct_gap_eV": 3.92, "density_g_per_cm3": 2.56, "volume_Å3_per_atom": 20.66, "magnetic_order": "none", "dimensions_of_bonding": 3, "is_polar": false, "nearest_neighbours_Å": {"Mg–H": 1.81, "Na–H": 2.55, "Mg–Se": 2.57, "Na–Se": 3.04}, "neighbours": {"Na1": "6 Se at 3.04 Å [NaSe₆ octahedron, angles 84 to 96°]", "Na2": "6 H at 2.55 Å", "Mg": "1 H at 1.81 Å and 3 Se at 2.57 Å [MgHSe₃ tetrahedron, angles 105 to 113°]", "H": "1 Mg at 1.81 Å and 3 Na at 2.55 Å", "Se": "3 Mg at 2.57 Å and 3 Na at 3.04 Å"}, "shortest_distances_of_other_pairs_Å": {"Na–Mg": 3.65}, "lowest_mixture_of_other_formulas": [{"formula": "Na2MgSe2", "space_group": "P2_1/c", "share_of_atoms": 0.625, "formation_energy_eV_per_atom": -1.374, "structure_is_from": "our own calculations"}, {"formula": "MgH2", "space_group": "P4_2/mnm", "share_of_atoms": 0.375, "formation_energy_eV_per_atom": -0.265, "structure_is_from": "the Materials Project"}], "energy_above_that_mixture_meV_per_atom": 29}, "structure": {"cell": {"a": 4.079, "c": 34.408}, "sites": [["Na", "3a", 0, 0, 0], ["Na", "3b", 0, 0, 0.5], ["Mg", "6c", 0, 0, 0.2477], ["H", "6c", 0, 0, 0.195], ["Se", "6c", 0, 0, 0.3892]], "relaxed_in": "r²SCAN", "before_relaxation": {"source": "a calculated one from the Alexandria database", "space_group": "R-3m", "cell": {"a": 4.109, "c": 34.476}, "sites": [["Na", "3a", 0, 0, 0], ["Na", "3b", 0, 0, 0.5], ["Mg", "6c", 0, 0, 0.247], ["H", "6c", 0, 0, 0.1941], ["Se", "6c", 0, 0, 0.3897]]}}, "notes_on_the_results": {"notes": ["Through its 6 Se, Na1 shares edges with 6 Na and 6 Mg, and corners with 6 Mg. Through its 6 H, Na2 shares edges with 6 Na, and corners with 6 Mg. Through its 1 H and 3 Se, Mg shares edges with 3 Na, and corners with 6 Na and 6 Mg (Mg–Se–Mg 105°).", "No moments survive from a start with parallel spins.", "The band gap is indirect, from Γ to the zone-boundary point k = (0.5, 0, 0.5). The least direct gap lies at Γ. Here k is in the reciprocal axes of the conventional cell."]}, "run_times": {"relaxation_and_ground_state": ["The learned potential PET-MAD, first guess at the structure, which DFT may not use (8 atoms): 8 s on 4 vCPUs (AMD EPYC).", "r²SCAN single point (8 atoms, 64 k-points, spin-polarised): 6 s on 4 vCPUs (Intel Xeon).", "r²SCAN relaxation (8 atoms, 64 k-points, 7 steps): 9 s on 4 vCPUs (Intel Xeon).", "r²SCAN relaxation (8 atoms, 338 k-points, 2 steps): 6 s on 16 vCPUs (Intel Xeon).", "r²SCAN single point with band energies, 2 runs (8 atoms, 64 k-points): 6 s (bands at 13 k-points) and 10 s (bands at 49 k-points) on 4 vCPUs (Intel Xeon).", "Together these used 4.2 vCPU-minutes."]}}